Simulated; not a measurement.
{"formula": "Ba2Au6SiBi", "space_group": "R-3m", "property": "relaxed structure and formation energy", "method": {"name": "r²SCAN", "program": "our DFT code", "known_error": "On alloys and other crystals with few anions or none in our tests, it missed measured formation enthalpies by 0.05 eV per atom and volumes by 1.5% on average. Its competing phases and elements may have used any of our builds. Put on one zero, their energies agreed within 0.13 meV per atom in nine of ten, but about one magnetic run in fifty ended in another state."}, "notes": ["A learned potential took the relaxation's first steps, and DFT finished it. No distortion of lower symmetry was looked for, except any that an order of spins or orbitals brings, so the crystal may be unstable against one.", "The values with spin–orbit coupling rest on a further run, with no atom moved. All the others leave it out. In our tests on six compounds, our DFT code and VASP differed by 0.01 eV per atom on average in the coupling's effect on the formation energy.", "The hull is built from a list of measured and predicted phases of these elements, in the same method. Most of those were relaxed by a learned potential and then loosely by DFT, which in a few left the potential's cell as it was.", "In our tests the cohesive energies of 22 transition metals missed by 0.4 eV per atom on average, and a compound carries its elements' errors in proportion.", "Without spin–orbit coupling, which lowers free atoms of Tl, Pb, Bi and Po, the cohesive energy is too high.", "The states at the Fermi level are averaged over about 0.1 eV.", "A label such as Ba1 counts that element's sites, in the structure's order.", "Our list of phases has no other structure of this formula, so none was compared."], "structure": {"cell": {"a": 6.685, "c": 39.557}, "sites": [["Ba", "6c", 0, 0, 0.1119], ["Ba", "6c", 0, 0, 0.2777], ["Au", "18h", 0.1374, 0.8626, 0.1918], ["Au", "18h", 0.1412, 0.8588, 0.642], ["Si", "3a", 0, 0, 0], ["Si", "3b", 0, 0, 0.5], ["Bi", "6c", 0, 0, 0.4215]], "relaxed_in": "r²SCAN", "before_relaxation": {"source": "a calculated one from the Alexandria database", "space_group": "R-3m", "cell": {"a": 6.751, "c": 39.768}, "sites": [["Ba", "6c", 0, 0, 0.1119], ["Ba", "6c", 0, 0, 0.2779], ["Au", "18h", 0.1378, 0.8622, 0.1923], ["Au", "18h", 0.1428, 0.8572, 0.6409], ["Si", "3a", 0, 0, 0], ["Si", "3b", 0, 0, 0.5], ["Bi", "6c", 0, 0, 0.4221]]}}, "values": {"formation_energy_eV_per_atom": -0.559, "energy_above_hull_meV_per_atom": 43, "cohesive_energy_eV_per_atom": 3.72, "band_gap_eV": 0.0, "states_at_fermi_level_per_eV_per_atom": 0.25, "unenhanced_sommerfeld_coefficient_mJ_per_K2_per_mol_of_atoms": 0.59, "density_g_per_cm3": 11.02, "volume_Å3_per_atom": 25.51, "magnetic_order": "none", "formation_energy_with_spin_orbit_eV_per_atom": -0.547, "band_gap_with_spin_orbit_eV": 0.0, "states_at_fermi_level_with_spin_orbit_per_eV_per_atom": 0.26, "dimensions_of_bonding": 3, "is_polar": false, "nearest_neighbours_Å": {"Au–Si": 2.43, "Au–Bi": 3.0, "Ba–Au": 3.54}, "neighbours": {"Ba1": "12 Au (3 at 3.54, 6 at 3.56 and 3 at 4.11 Å), 3 Bi at 3.97 Å, 4 Si at 4.43 Å and 3 Ba at 4.46 Å", "Ba2": "12 Au (9 at 3.57 and 3 at 3.75 Å), 3 Bi at 4.07 Å, 3 Si at 4.44 Å and 3 Ba at 4.46 Å", "Au1": "1 Si at 2.48 Å, 4 Au (2 at 2.76 and 2 at 3.02 Å), 1 Bi at 3.10 Å and 4 Ba (1 at 3.54, 2 at 3.56 and 1 at 3.75 Å)", "Au2": "1 Si at 2.43 Å, 4 Au (2 at 2.83 and 2 at 2.96 Å), 1 Bi at 3.00 Å and 4 Ba (3 at 3.57 and 1 at 4.11 Å) [4 more Au at 3.85 to 4.10 Å]", "Si1": "6 Au at 2.43 Å", "Si2": "6 Au at 2.48 Å and 2 Bi at 3.10 Å", "Bi": "6 Au (3 at 3.00 and 3 at 3.10 Å), 1 Si at 3.10 Å and 6 Ba (3 at 3.97 and 3 at 4.07 Å)"}, "lowest_mixture_of_other_formulas": [{"formula": "BaAu5Si2", "space_group": "Pnma", "share_of_atoms": 0.4, "formation_energy_eV_per_atom": -0.442, "structure_is_by_analogy": true}, {"formula": "BaAu5", "space_group": "P6/mmm", "share_of_atoms": 0.3, "formation_energy_eV_per_atom": -0.486, "structure_is_from": "the Materials Project"}, {"formula": "BaAuBi", "space_group": "P6_3/mmc", "share_of_atoms": 0.3, "formation_energy_eV_per_atom": -0.934}], "energy_above_that_mixture_meV_per_atom": 43}, "notes_on_the_results": {"notes": ["The formation energy is relative to bcc Ba, fcc Au, diamond Si and rhombohedral Bi.", "No lower state came from starting with parallel spins.", "Its electrons could fill whole bands, but these overlap the next by at least 1.44 eV."]}, "run_times": {"relaxation_and_ground_state": ["The learned potential PET-MAD, first guess at the structure, which DFT may not use (20 atoms): 9 s on 4 vCPUs (AMD EPYC).", "Our DFT code, r²SCAN single point, 2 runs (20 atoms): 28 s (81 k-points, light settings) and 39 s (25 k-points, spin-polarised) on 4 vCPUs (Intel Xeon).", "Our DFT code, r²SCAN single point, 3 runs (20 atoms): from 13 s (81 k-points, spin-polarised, light settings) to 16 s (242 k-points) on 16 vCPUs (Intel Xeon), summing to 43 s.", "Our DFT code, r²SCAN relaxation, 2 runs (20 atoms): 22 s (100 k-points, 5 steps) and 32 s (242 k-points, 4 steps) on 16 vCPUs (Intel Xeon).", "Our DFT code, r²SCAN single point with band energies (20 atoms, 100 k-points, bands at 50 k-points): 38 s on 16 vCPUs (Intel Xeon).", "Our DFT code, r²SCAN single point with density of states (20 atoms, 49 k-points, 392-point k-mesh for the density of states): 27 s on 16 vCPUs (Intel Xeon).", "Our DFT code, r²SCAN+SOC single point with density of states (20 atoms, 49 k-points, 392-point k-mesh for the density of states): 65 s on 16 vCPUs (Intel Xeon).", "Together these used 66 vCPU-minutes."]}}